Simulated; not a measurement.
{"formula": "Ag2Ni3F8", "space_group": "C2/m", "property": "Bader charges", "method": {"name": "r²SCAN+U (U = 2.4 eV on Ni), with Bader's analysis of the density", "program": "our DFT code", "known_error": "In our tests on over 100 crystals, our DFT code's and VASP's mean charges of an element differed by 0.01 e in the median, and by about 0.3 e at most, in perchlorates, where our DFT code's match a calculation with all the electrons."}, "notes": ["A Bader charge is not an oxidation state: in a salt it's usually smaller, and in an alloy it also counts how the atoms share the space.", "Our own script averages the atoms' charges, and gives any maximum of the density on a bond between two like atoms of a non-metal or metalloid to those atoms.", "The remaining notes are on the crystal's structure and ground state.", "In our tests on five chlorides and bromides, the gap in r²SCAN with a U was up to 1.5 eV too narrow. We have tested no fluoride, whose gap may be several eV too narrow.", "r²SCAN+U can choose the wrong magnetic order, or give one to a crystal that really has none."], "caution": "The crystal's structure or ground state is in some doubt; see the notes after the results.", "structure": {"cell": {"a": 11.56, "b": 6.119, "c": 5.25, "beta": 71.99}, "sites": [["Ag", "4i", 0.2733, 0, 0.1621], ["Ni", "2a", 0, 0, 0], ["Ni", "4h", 0, 0.2567, 0.5], ["F", "4i", 0.0946, 0, 0.5998], ["F", "4i", 0.3985, 0, 0.4399], ["F", "8j", 0.0989, 0.2242, 0.1148]], "relaxed_in": "r²SCAN+U (U = 2.4 eV on Ni)", "starting_structure": "a calculated one from the Alexandria database"}, "values": {"mean_charges_e": {"Ag": 0.81, "Ni": 1.48, "F": -0.76}, "mean_basin_volumes_Å3": {"Ag": 21.4, "Ni": 8.9, "F": 13.4}}, "ground_state": {"method": "r²SCAN+U", "program": "our DFT code", "energy_above_hull_meV_per_atom": 45, "magnetic_order": "ferromagnetic", "kind_of_order_is_decided_in_this_method": false}, "notes_on_the_results": {"notes": ["The remaining notes are on the crystal's structure and ground state.", "The crystal's relaxation moved far from the starting structure.", "The magnetic order is undecided, since the lowest states are too close to rank with confidence.", "The gap depends on the order: in r²SCAN+U and on the same k-points, another state, with opposed spins and no net moment, has a gap that is 0.11 eV wider."]}, "run_times": {"this_property": ["Our DFT code, r²SCAN+U single point with Bader charges (13 atoms, 216 k-points, spin-polarised): 40 s on 16 vCPUs (AMD EPYC)."]}}